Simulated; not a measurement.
{"property": "adsorption energy", "adsorbate": "SiMe3(OH)", "adsorbate_name": "hydroxytrimethylsilane", "adsorbate_formula": "C3H10OSi", "surface": "bare anatase TiO₂(101)", "series": ["Adsorption of trimethylsilyl compounds, Me3SiX, on bare anatase TiO₂(101), changing the group X", "Adsorption of SiMe3(OH) on bare oxides, changing the oxide"], "definition": "The energy of the slab with one adsorbate, less those of the relaxed clean slab and the free adsorbate, so that a negative one means binding. It has no zero-point, thermal or spin–orbit term.", "method": "Plane-wave PAW DFT, with a dipole correction and Gaussian smearing of 0.01 eV, extrapolated to none. r²SCAN+rVV10 relaxed the slabs at a cutoff of 570 eV with the Γ point. rev-vdW-DF2, RPBE-D3, HSE06-D3 and ωB97M-V are self-consistent single points on those structures, at 510 eV (570 for ωB97M-V). D3 is the dftd3 library's, with zero damping for RPBE and Becke–Johnson damping for HSE06. The free adsorbate is in a box, at Γ, relaxed from a conformer that the learned potential OrbMol chose. The DFT code's cutoffs are the middle of a smooth edge, and its single points have its search for lower electronic states. The slab's runs have no spin, and that with the adsorbate was tested for a magnetic state.", "slab": "The slab was cut from the bulk crystal, with 4 corrugated layers, of which the lowest is held. Its back is bare and relaxed. Its cell has 96 O and 48 Ti, and one adsorbate on one side, which is 0.86 per nm².", "search": "The learned potential PET-MAD with D3 and another learned potential proposed poses from 240 starts and 48 further moves. DFT took a few steps in 10 trials, and went on to relax 4. The search was for the whole molecule, and didn't look for its reactions, whose products may lie much lower. Starts were put in contact, so a barrier may lie between the gas and a structure here.", "known_errors": "Against 25 measured energies of small molecules on bare MgO, TiO₂ and ZnO, r²SCAN+rVV10 passed our check. It missed them by 0.12 eV on average (20% of their mean), always binding too strongly, and changes between like cases by 0.08 eV (23%). The other methods' errors in the energies were 9% in rev-vdW-DF2, 17% in RPBE-D3, 24% in HSE06-D3 and 19% in ωB97M-V. None of those adsorbates had Si, so this case counts as unchecked. In 76 adsorptions of molecules on silicon and, less often, its oxide and nitride, mostly weak ones, the mean differences from our values corrected to CCSD(T) were 8% (0.05 eV) for r²SCAN+rVV10, 10% for rev-vdW-DF2, 12% for ωB97M-V, 15% for RPBE-D3 and 17% for HSE06-D3. In 70 random cases, two searches that were at least as thorough as this one differed by over 0.05 eV in five (by up to 1.2 eV, or about 50%), and in a sixth only one of them found a minimum with the molecule whole. So a lower structure is missed in a few per cent or more. In 25 cases, 1.3 to 2 times the area moved the energy by 0.02 eV on average (1%), and 0.19 at most. In 27 cases on nine crystalline faces, a slab half as thick again moved it by 0.01 eV on average (1%) and 0.08 at most, but on rutile TiO₂(110) the thickness moved it by up to 0.3 eV (12%).", "adsorption_energy_eV": {"r²SCAN+rVV10": -1.34, "rev-vdW-DF2": -1.15, "RPBE-D3": -1.2, "HSE06-D3": -1.42, "ωB97M-V": -1.37}, "agreement": "The 5 functionals agree on the sign. They span 0.27 eV, or 20% of r²SCAN+rVV10's value.", "log10_of_the_desorption_rate_per_s": {"about": "Only an estimate, which takes the binding energy for the barrier. Its prefactor of 1e16 per second is assumed, and could be off by two or three powers of ten. Each 0.1 eV of error in the energy is about another, and r²SCAN+rVV10 mostly binds too strongly, so the true rate is probably higher, and may lie outside the range. A reaction may come first.", "150 °C": {"r²SCAN+rVV10": 0, "range_over_the_functionals": [-1, 2]}, "300 °C": {"r²SCAN+rVV10": 4, "range_over_the_functionals": [4, 6]}}, "in_r²SCAN+rVV10": {"geometry": {"about": "A bond here is a distance within 0.4 Å of the sum of two covalent radii, or 0.3 Å with H.", "binding": "Its O is bonded to 1 Ti of the surface. It donates 1 hydrogen bond.", "bonds_to_the_surface": {"adsorbate O (which had bonds to 1 H and 1 Si) to surface Ti (which had bonds to 5 O)": {"ang": [2.2], "bond_index_ICOBI": [0.27]}}, "hydrogen_bonds_ang": [{"adsorbate O–H···O": 2.29}], "height_of_its_lowest_O_over_the_outermost_O_ang": 1.17, "its_most_changed_bonds_free_and_adsorbed_ang": {"Si–O": [[1.657, 1.702]], "Si–C": [[1.867, 1.853], [1.867, 1.862], [1.858, 1.858]], "O–H": [[0.958, 0.971]]}, "angles_free_and_adsorbed_deg": {"at its bonded O": [[117.7], [114.0]]}, "largest_move_in_the_slab_but_for_H_ang": {"Ti": 0.15}, "shortest_distance_to_its_periodic_images_ang": 5.43}, "parts_of_the_energy_eV": {"straining_the_slab": 0.24, "straining_the_adsorbate": 0.08, "between_its_periodic_images_without_the_slab": 0.0, "joining_the_two_in_those_shapes": -1.66}, "rVV10's_term_within_the_whole_eV": -0.36, "bader_charges_e": {"net_on_the_adsorbate's_atoms": 0.07, "at_its_closest_bonds_before_and_after": {"adsorbate O (which had bonds to 1 H and 1 Si)": [-1.43, -1.44], "surface Ti (which had bonds to 5 O)": [2.29, 2.35]}}, "dipole_of_the_free_adsorbate_debye": 1.27, "shift_of_the_vacuum_level_on_adsorption_eV": -0.79, "structure": {"about": "In Å, from the slab's nearest atom, with z along the outward normal.", "cell_ang": [[11.325, 0.0, 0.0], [0.0, 10.247, 0.0], [0.0, 0.0, 34.0]], "adsorbate": ["Si -0.91 -1.01 3.34", "C -0.51 -2.59 4.25", "H -1.02 -2.63 5.21", "H 0.56 -2.68 4.44", "H -0.83 -3.45 3.66", "C -2.72 -0.90 2.96", "H -2.97 0.07 2.52", "H -3.30 -0.99 3.89", "H -3.04 -1.71 2.30", "C -0.32 0.53 4.20", "H -0.90 0.72 5.10", "H 0.73 0.45 4.47", "H -0.43 1.38 3.53", "O 0.00 -1.10 1.91", "H 0.39 -1.97 1.73"], "nearest_atoms_of_the_slab": ["Ti 0.00 0.00 0.00", "O 1.81 -3.45 0.71", "O -3.77 1.62 0.73", "O 0.00 -1.91 -0.77", "O -1.86 -3.47 0.70", "O 1.91 -0.48 0.02", "O -0.03 1.64 0.80", "O -1.91 -0.46 -0.02", "Ti -3.79 0.02 -0.15", "Ti 1.88 -2.30 -0.76", "O -3.78 -1.94 -0.70", "Ti -1.88 -2.30 -0.75", "O -5.66 -3.50 0.73", "O -5.67 -0.50 0.10"]}}, "orbital_levels_from_the_vacuum_eV": {"about": "A thin slab's edges differ from a thick crystal's, and may be those of either face. An empty level within 1.2 eV of the vacuum is left out.", "r²SCAN+rVV10": {"clean_slab_over_the_whole_zone": {"highest_filled": -7.73, "lowest_empty": -4.96}, "free_adsorbate": {"highest_filled": -6.87}, "clean_slab_on_the_mesh": {"highest_filled": -7.85, "lowest_empty": -4.96}, "with_the_adsorbate_on_the_mesh": {"highest_filled": -7.06, "lowest_empty": -4.18, "shares_of_those_on_the_adsorbate": [0.01, 0.0]}}, "HSE06": {"clean_slab_over_the_whole_zone": {"highest_filled": -8.46, "lowest_empty": -4.55}, "free_adsorbate": {"highest_filled": -7.61}, "clean_slab_on_the_mesh": {"highest_filled": -8.58, "lowest_empty": -4.55}, "with_the_adsorbate_on_the_mesh": {"highest_filled": -7.79, "lowest_empty": -3.77, "shares_of_those_on_the_adsorbate": [0.02, 0.0]}}}, "runs_below": "They are those on the slab with its adsorbate, and any that ran out of memory. The references' had like inputs, and are left out with their warnings. The first steps were stopped after six on purpose, which the DFT code can call a failure.", "run_times": ["relaxations with a learned potential, and not DFT (159 atoms): 28 s on one shared H100.", "search for poses with the learned potential PET-MAD-S 1.6.0 and D3 (159 atoms): 1,841 s on 16 vCPUs (AMD EPYC).", "r²SCAN+rVV10 first steps from several poses in the DFT code, 3 runs (159 atoms): 194 to 1,522 s each on 8 vCPUs (AMD EPYC, Intel Xeon).", "r²SCAN+rVV10 relaxation, 4 runs (159 atoms): 225 to 892 s each on 8 vCPUs (AMD EPYC, Intel Xeon).", "r²SCAN+rVV10 single point (159 atoms): 831 s on 8 vCPUs (Intel Xeon).", "rev-vdW-DF2 and RPBE single points (159 atoms): 53 s on 8 vCPUs (AMD EPYC).", "HSE06 single point (159 atoms): 691 s on 8 vCPUs (AMD EPYC).", "run in the DFT code that needed more memory: 875 s on 8 vCPUs (AMD EPYC).", "ωB97M-V single point (159 atoms): 1,411 s on 16 vCPUs (Intel Xeon)."]}